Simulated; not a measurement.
{"formula": "LaZn", "space_group": "Pmma", "property": "Bader charges", "method": {"name": "r²SCAN, with Bader's analysis of the density", "program": "our DFT code", "known_error": "In our tests on over 100 crystals, our DFT code's and VASP's mean charges of an element differed by 0.01 e in the median, and by about 0.3 e at most, in perchlorates, where our DFT code's match a calculation with all the electrons."}, "notes": ["A Bader charge is not an oxidation state: in a salt it's usually smaller, and in an alloy it also counts how the atoms share the space.", "Our own script averages the atoms' charges, and gives any maximum of the density on a bond between two like atoms of a non-metal or metalloid to those atoms.", "Electrons between the atoms, as in an electride, count as an atom's unless the density has a maximum there."], "values": {"mean_charges_e": {"La": 1.09, "Zn": -1.09}, "mean_basin_volumes_Å3": {"La": 25.6, "Zn": 26.5}}, "structure": {"cell": {"a": 5.202, "b": 3.732, "c": 5.363}, "sites": [["La", "2e", 0.25, 0, 0.2194], ["Zn", "2f", 0.25, 0.5, 0.7003]], "relaxed_in": "r²SCAN", "starting_structure": "a calculated one from the Open Quantum Materials Database"}, "ground_state": {"method": "r²SCAN", "program": "our DFT code", "energy_above_hull_meV_per_atom": 0, "magnetic_order": "none"}, "run_times": {"this_property": ["Our DFT code, r²SCAN single point with Bader charges (4 atoms, 2,080 k-points): 31 s on 4 vCPUs (Intel Xeon)."]}}